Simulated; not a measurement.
{"formula": "Nb2S3", "space_group": "P2_1/m", "property": "shifts of the vibrations at Γ with pressure", "method": {"name": "harmonic modes at Γ, from force constants by displacements in r²SCAN, in cells with 2% less and more volume, with the shape and atoms relaxed, in the same magnetic order", "program": "The DFT code, with our own scripts for the modes and their slopes", "known_error": "In our only test on a metal, Sb, the slope was nearly twice the measured one, while in 14 insulators without moments, half of 62 measured slopes, all under 10 cm⁻¹ per GPa, were met within 0.4."}, "notes": ["A Grüneisen parameter is −d ln ν/d ln V, and a slope is that times the frequency over the bulk modulus, both at zero pressure and 0 K.", "In our tests, two codes' Grüneisen parameters differed by up to 0.15 for lines above 170 cm⁻¹, and mostly by up to 0.4 for those from 90 to 150, and none under 90 was compared. For a line near 90 cm⁻¹ that pressure softens fast, they were −5.9 and −4.4.", "In our tests on 20 non-magnetic metals in r²SCAN, 1.5 times the k-points along each axis changed the highest line's Grüneisen parameter by 3% or less in 18, and by 10 and 14% in the other two.", "The cell's angles change too, so the axes' changes needn't add up to the volume's.", "The k-points can move a metal's low modes far: in our tests a denser mesh raised one by half in one metal, and made a large imaginary one real in another."], "caution": "Some of these results are doubtful; see the notes after them.", "values": {"highest_mode_slope_cm-1_per_GPa": 2.2, "highest_mode_gruneisen_parameter": 0.45, "least_gruneisen_parameter_of_modes_from_50_cm-1": null, "modes": [{"frequency_cm-1": 104, "symmetry": "Au", "allowed_in": "infrared", "gruneisen_parameter": 1.2, "slope_cm-1_per_GPa": 1.4, "kinetic_energy_and_motion": "Nb 75%, S 25%"}, {"frequency_cm-1": 110, "symmetry": "Bg", "allowed_in": "Raman", "gruneisen_parameter": 1.3, "slope_cm-1_per_GPa": 1.7, "kinetic_energy_and_motion": "Nb 72%, S 28%"}, {"frequency_cm-1": 114, "symmetry": "Bu", "allowed_in": "infrared", "gruneisen_parameter": 2.1, "slope_cm-1_per_GPa": 2.9, "kinetic_energy_and_motion": "Nb 76%, S 24%"}, {"frequency_cm-1": 117, "symmetry": "Ag", "allowed_in": "Raman", "gruneisen_parameter": 0.5, "slope_cm-1_per_GPa": 0.7, "kinetic_energy_and_motion": "Nb 62%, S 38%"}, {"frequency_cm-1": 122, "symmetry": "Bg", "allowed_in": "Raman", "gruneisen_parameter": 1.8, "slope_cm-1_per_GPa": 2.6, "kinetic_energy_and_motion": "Nb 80%, S 20%"}, {"frequency_cm-1": 150, "symmetry": "Bu", "allowed_in": "infrared", "gruneisen_parameter": 1.4, "slope_cm-1_per_GPa": 2.5, "kinetic_energy_and_motion": "Nb 79%, S 21%"}, {"frequency_cm-1": 162, "symmetry": "Ag", "allowed_in": "Raman", "gruneisen_parameter": 0.3, "slope_cm-1_per_GPa": 0.6, "kinetic_energy_and_motion": "Nb 72%, S 28%"}, {"frequency_cm-1": 178, "symmetry": "Ag", "allowed_in": "Raman", "gruneisen_parameter": 1.01, "slope_cm-1_per_GPa": 2.1, "kinetic_energy_and_motion": "Nb 70%, S 30%"}, {"frequency_cm-1": 206, "symmetry": "Ag", "allowed_in": "Raman", "gruneisen_parameter": 1.17, "slope_cm-1_per_GPa": 2.8, "kinetic_energy_and_motion": "Nb 69%, S 31%"}, {"frequency_cm-1": 243, "symmetry": "Au", "allowed_in": "infrared", "gruneisen_parameter": 1.18, "slope_cm-1_per_GPa": 3.4, "kinetic_energy_and_motion": "S 85%, Nb 15%; stretches Nb–S"}, {"frequency_cm-1": 248, "symmetry": "Bg", "allowed_in": "Raman", "gruneisen_parameter": 1.16, "slope_cm-1_per_GPa": 3.4, "kinetic_energy_and_motion": "S 91%; stretches Nb–S"}, {"frequency_cm-1": 260, "symmetry": "Bu", "allowed_in": "infrared", "gruneisen_parameter": 1.81, "slope_cm-1_per_GPa": 5.5, "kinetic_energy_and_motion": "S 90%; stretches Nb–S"}, {"frequency_cm-1": 271, "symmetry": "Bu", "allowed_in": "infrared", "gruneisen_parameter": 0.11, "slope_cm-1_per_GPa": 0.4, "kinetic_energy_and_motion": "S 70%, Nb 30%; stretches Nb–S"}, {"frequency_cm-1": 274, "symmetry": "Ag", "allowed_in": "Raman", "gruneisen_parameter": null, "slope_cm-1_per_GPa": null, "kinetic_energy_and_motion": "S 85%, Nb 15%; stretches Nb–S"}, {"frequency_cm-1": 277, "symmetry": "Bg", "allowed_in": "Raman", "gruneisen_parameter": -0.13, "slope_cm-1_per_GPa": -0.4, "kinetic_energy_and_motion": "S 87%"}, {"frequency_cm-1": 285, "symmetry": "Ag", "allowed_in": "Raman", "gruneisen_parameter": null, "slope_cm-1_per_GPa": null, "kinetic_energy_and_motion": "S 79%, Nb 21%"}, {"frequency_cm-1": 294, "symmetry": "Au", "allowed_in": "infrared", "gruneisen_parameter": -0.27, "slope_cm-1_per_GPa": -0.9, "kinetic_energy_and_motion": "S 82%, Nb 18%"}, {"frequency_cm-1": 301, "symmetry": "Ag", "allowed_in": "Raman", "gruneisen_parameter": null, "slope_cm-1_per_GPa": null, "kinetic_energy_and_motion": "S 75%, Nb 25%; stretches Nb–S"}, {"frequency_cm-1": 303, "symmetry": "Bu", "allowed_in": "infrared", "gruneisen_parameter": 0.73, "slope_cm-1_per_GPa": 2.6, "kinetic_energy_and_motion": "S 82%, Nb 18%; stretches Nb–S"}, {"frequency_cm-1": 312, "symmetry": "Bg", "allowed_in": "Raman", "gruneisen_parameter": 0.36, "slope_cm-1_per_GPa": 1.3, "kinetic_energy_and_motion": "S 74%, Nb 26%; stretches Nb–S"}, {"frequency_cm-1": 313, "symmetry": "Bu", "allowed_in": "infrared", "gruneisen_parameter": 0.57, "slope_cm-1_per_GPa": 2.1, "kinetic_energy_and_motion": "S 95%"}, {"frequency_cm-1": 313, "symmetry": "Au", "allowed_in": "infrared", "gruneisen_parameter": 0.22, "slope_cm-1_per_GPa": 0.8, "kinetic_energy_and_motion": "S 74%, Nb 26%"}, {"frequency_cm-1": 333, "symmetry": "Ag", "allowed_in": "Raman", "gruneisen_parameter": 0.16, "slope_cm-1_per_GPa": 0.6, "kinetic_energy_and_motion": "S 64%, Nb 36%; stretches Nb–S"}, {"frequency_cm-1": 387, "symmetry": "Ag", "allowed_in": "Raman", "gruneisen_parameter": 0.15, "slope_cm-1_per_GPa": 0.7, "kinetic_energy_and_motion": "S 88%; stretches Nb–S"}, {"frequency_cm-1": 394, "symmetry": "Ag", "allowed_in": "Raman", "gruneisen_parameter": null, "slope_cm-1_per_GPa": null, "kinetic_energy_and_motion": "S 84%, Nb 16%; stretches Nb–S"}, {"frequency_cm-1": 409, "symmetry": "Bu", "allowed_in": "infrared", "gruneisen_parameter": 0.92, "slope_cm-1_per_GPa": 4.4, "kinetic_energy_and_motion": "S 75%, Nb 25%; stretches Nb–S"}, {"frequency_cm-1": 423, "symmetry": "Bu", "allowed_in": "infrared", "gruneisen_parameter": 0.45, "slope_cm-1_per_GPa": 2.2, "kinetic_energy_and_motion": "S 76%, Nb 24%; stretches Nb–S"}], "bulk_modulus_GPa": 85, "percent_change_of_axes_for_1_percent_of_volume": {"a": 0.38, "b": 0.35, "c": 0.31}}, "structure": {"cell": {"a": 6.225, "b": 3.377, "c": 8.883, "beta": 102.77}, "sites": [["Nb", "2e", 0.1207, 0.25, 0.1362], ["Nb", "2e", 0.3145, 0.25, 0.5077], ["S", "2e", 0.5224, 0.25, 0.3031], ["S", "2e", 0.7377, 0.25, 0.0131], ["S", "2e", 0.9625, 0.25, 0.6565]], "relaxed_in": "r²SCAN", "starting_structure": "a calculated one from the Open Quantum Materials Database"}, "ground_state": {"method": "r²SCAN", "program": "dft", "energy_above_hull_meV_per_atom": 80, "magnetic_order": "ferromagnetic", "kind_of_order_is_decided_in_this_method": false}, "notes_on_the_results": {"notes": ["The lines at 274, 285, 301 and 394 cm⁻¹ move too unevenly on the two sides to have a single slope. Squeezing and stretching give Grüneisen parameters of 0.31 and 1.04 at 274 cm⁻¹; −1.75 and −0.57 at 285 cm⁻¹; 0.28 and 0.93 at 301 cm⁻¹; −0.75 and 0.30 at 394 cm⁻¹. Any other figure for such a line is the mean of the two sides', and counts as no value.", "If it's really a metal, free electrons largely hide the infrared lines.", "Its stability away from Γ isn't settled. Frozen waves, in which its weak moments weren't kept, gave an imaginary mode.", "The force constants have the ground state's smearing of 0.05 eV, since with the usual 0.1 eV the crystal's weak moments die in at least one of the cells. So those moments, and with them the slopes, may depend much on the smearing and the k-points, which wasn't tested.", "The remaining notes are on the crystal's structure and ground state.", "The crystal lies 80 meV per atom above another structure of this formula, one from our own calculations in space group P6_322.", "The magnetic order is undecided, since the lowest states are too close to rank with confidence. DFT often gives a metal weak moments that the real one lacks, so this one's may not be real."]}, "run_times": {"this_property": ["r²SCAN relaxation in a fixed cell, 9 runs (10 atoms, 480 k-points, spin-polarised): from 30 s (3 steps) to 1.7 min (6 steps) on 16 vCPUs (AMD EPYC), summing to 8.9 min.", "r²SCAN finite-difference Γ-point phonons with their ground state, 3 runs (10 atoms, 480 k-points, spin-polarised): 14 to 20 min each on 16 vCPUs (Intel Xeon), summing to 48 min.", "Together these used 15 vCPU-hours."]}}